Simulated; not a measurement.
{"material": "amorphous La₅₉Ti₄₁ oxide", "nominal_atomic_percent": {"La": 21.81, "O": 63.03, "Ti": 15.16}, "how_its_cells_were_made": "The learned potential PET-MAD-S 1.6 cooled 6 melts of about 100 atoms (starting temperature 3800 to 4000 K) at 83 to 87 K/ps, with its pressure corrected to DFT's, to 45% of their starting temperature, and then to 300 K in a few ps. VASP, in r²SCAN+rVV10 without spin, then relaxed each glass's atoms and volume at 0 K. Springs kept the hot anions from pairing. So fast a quench leaves more disorder than a real glass has, and the composition may really crystallise or unmix.", "cell": "Number 2 of 6. One cell's values scatter about the glass's.", "atoms_in_the_cell": {"La": 22, "O": 63, "Ti": 15}, "structure": {"method": "A learned potential's quench, last relaxed in r²SCAN+rVV10 by our DFT code.", "cubic_cell_side_angstrom": 11.319, "positions_angstrom": {"La": [[6.94, 6.76, 2.23], [8.87, 10.45, 2.97], [9.56, 0.85, 10.75], [6.31, 1.62, 8.48], [8.35, 9.34, 7.61], [9.39, 2.81, 2.73], [9.77, 1.06, 6.33], [0.37, 4.1, 5.17], [5.4, 5.28, 8.4], [1.45, 9.31, 1.34], [3.3, 11.16, 9.88], [1.73, 2.93, 8.48], [0.32, 8.96, 5.21], [3.16, 6.03, 3.01], [9.48, 4.43, 8.08], [4.12, 4.04, 0.07], [4.37, 9.69, 4.71], [1.86, 6.44, 8.27], [4.87, 0.37, 1.7], [11.17, 4.83, 0.18], [3.9, 3.17, 5.33], [1.41, 0.84, 3.51]], "O": [[10.23, 10.74, 8.51], [8.03, 5.67, 0.41], [10.97, 2.87, 7.28], [5.64, 3.51, 6.97], [5.56, 6.39, 10.9], [9.69, 10.04, 5.6], [5.18, 5.1, 2.04], [3.79, 1.46, 8.07], [3.38, 10.28, 2.76], [4.9, 7.54, 3.8], [3.12, 2.06, 10.69], [7.5, 4.42, 3.61], [3.0, 7.16, 0.77], [4.15, 10.03, 7.63], [4.33, 6.98, 6.73], [10.74, 5.08, 2.65], [6.16, 8.6, 6.33], [1.38, 9.6, 10.22], [5.1, 5.13, 4.73], [4.76, 9.37, 0.01], [7.65, 5.28, 9.35], [0.34, 2.07, 10.39], [5.93, 3.49, 10.04], [10.39, 6.94, 4.64], [0.75, 8.52, 7.55], [8.03, 2.75, 6.7], [1.2, 7.52, 3.21], [7.49, 8.31, 0.35], [6.48, 8.09, 8.99], [10.9, 2.0, 4.51], [3.29, 4.77, 9.27], [8.29, 2.59, 9.53], [6.18, 2.58, 4.56], [7.78, 10.7, 9.61], [4.46, 2.46, 2.62], [1.62, 0.02, 8.09], [7.45, 7.23, 4.46], [2.31, 4.2, 3.94], [6.86, 3.04, 1.25], [0.19, 5.04, 9.19], [10.18, 9.84, 0.47], [7.08, 10.81, 1.11], [5.5, 0.32, 10.47], [3.74, 7.68, 9.17], [9.26, 4.68, 5.63], [9.21, 7.61, 9.95], [2.05, 1.81, 5.95], [8.33, 1.06, 4.32], [9.2, 7.14, 7.11], [1.91, 4.01, 0.65], [7.01, 5.68, 6.43], [9.22, 7.89, 2.33], [7.24, 0.13, 6.66], [4.56, 0.67, 5.57], [0.14, 10.26, 3.17], [11.13, 7.22, 0.83], [6.25, 10.83, 3.77], [1.96, 4.7, 6.77], [2.22, 10.45, 5.45], [0.43, 2.29, 1.94], [9.36, 0.85, 1.69], [2.09, 0.34, 0.99], [9.35, 3.38, 0.33]], "Ti": [[6.0, 3.6, 2.76], [5.0, 8.47, 7.78], [6.65, 0.77, 5.03], [6.62, 10.13, 10.88], [10.8, 6.85, 2.79], [0.55, 9.96, 8.64], [1.5, 2.08, 0.47], [8.79, 6.47, 5.54], [9.57, 8.22, 0.4], [2.99, 0.42, 6.67], [7.13, 3.91, 5.66], [5.72, 6.77, 5.33], [4.26, 7.66, 10.92], [7.66, 3.85, 10.9], [7.53, 6.93, 10.26]]}}, "density": {"method": "The volume that VASP's r²SCAN+rVV10 gave after the learned potential's quench.", "known_error": "It was 4% from the measured density (root mean square) in 45 oxide glasses and dense films.", "g_per_cm3": 5.48}, "thermal_conductivity": {"method": "Calculated by the harmonic theory of Allen and Feldman, in r²SCAN+rVV10 without spin, by our plane-wave PAW DFT code. That relaxed the cell's atoms again at its volume, to 0.003 eV/Å, and found its force constants by perturbation theory, at 500 eV and Γ. They were interpolated to 4×4×4 wavevectors, with the long-ranged forces of the Born charges. A mode's diffusivity sums its couplings to the others by the heat flux, and we gave that sum's delta function a Gaussian's standard deviation of 0.96 meV, which is four spacings of the lower half of the modes. The modes have Bose–Einstein statistics, and the structure is frozen at every temperature. Anharmonicity, the long free paths of sound waves, any electrons' heat and a film's interfaces are left out.", "known_error": "It usually reads low, and it failed its check on films. For about 55 bulk oxide glasses at room temperature, it gave a median 0.8 of the measured value, and 0.65 to 1.1 for eight in ten. About a quarter of those were measured as diffusivities, which we multiplied by our own heat capacities. For 19 oxide and nitride films the median was 0.8 too, but that range was 0.5 to 1.6, and it predicted the changes between one laboratory's films no better than assuming none. In–Zn and In–Ga–Zn oxides read 0.45 to 0.75, and no oxide of Hf or Zr could be checked. Other temperatures are nearly unchecked, and the cold values can be much lower still, as Si₃N₄'s was at 100 K.", "at_300_k_w_per_m_k": 0.77, "along_x_y_and_z_at_300_k_w_per_m_k": [0.75, 0.718, 0.842], "by_temperature_w_per_m_k": {"100 K": 0.403, "150 K": 0.545, "200 K": 0.648, "250 K": 0.719, "300 K": 0.77, "400 K": 0.831, "500 K": 0.865, "600 K": 0.885}}, "dielectric_response": {"method": "Perturbation theory in r²SCAN+rVV10 by our DFT code, on a shifted 2×2×2 mesh, with the ions' part from the harmonic modes at Γ. One soft mode can dominate that part in a cell.", "known_error": "These weren't themselves checked against measurements. In 356 oxide cells both constants were a median 2% above those of a method in VASP, whose static constant erred by about 25% against measured oxides. That one was 1.6 to 1.8 times too high for five of nine films with much La or Zr, and only 0.4 to 0.6 of the four highest measured constants, those of Nb₂O₅, SrTa₂O₆, LaLuO₃ and a bismuth borate.", "electronic_dielectric_constant": 4.49, "static_dielectric_constant": 26.8, "mean_born_charges_e": {"La": 4.23, "O": -2.52, "Ti": 4.36}}, "run_times": ["r²SCAN+rVV10 relaxation, perturbation theory with a field and Allen–Feldman sums in our DFT code (100 atoms): 665 s on 16 vCPUs (AMD EPYC)."]}